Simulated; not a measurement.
{"formula": "Nb2FeRuAs2", "space_group": "Pm", "property": "band gap under pressure", "method": {"name": "r²SCAN, from cells of slightly less and more volume with the shape and atoms relaxed, at 0 K", "program": "dft", "known_error": "In our tests of r²SCAN on nine mostly stiff crystals without moments, the gap's dE/d ln V was on average 1.0 eV from the measured one and its dE/dP 7 meV per GPa, though a soft crystal's error per GPa can be many times that."}, "notes": ["The remaining notes are on the crystal's structure and ground state.", "r²SCAN puts the magnetic metals Cr, Fe and Co too low in energy beside many of their compounds, so one that has been made can seem unstable, most of all where that element is among its competing phases."], "caution": "Some of these results are doubtful; see the notes after them.", "values": {"gap_slope_with_pressure_meV_per_GPa": -4.6, "gap_slope_with_log_volume_eV": 0.92, "least_direct_gap_slope_with_log_volume_eV": 0.92, "hydrostatic_bulk_modulus_GPa": 199}, "structure": {"cell": {"a": 7.12, "b": 4.093, "c": 13.622, "beta": 99.74}, "sites": [["Nb", "1a", 0, 0, 0], ["Nb", "1a", 0.2402, 0, 0.7491], ["Nb", "1a", 0.4874, 0, 0.4865], ["Nb", "1a", 0.7519, 0, 0.2481], ["Nb", "1b", 0.2339, 0.5, 0.2462], ["Nb", "1b", 0.4791, 0.5, 0.9932], ["Nb", "1b", 0.7384, 0.5, 0.7443], ["Nb", "1b", 0.9883, 0.5, 0.4867], ["Fe", "1a", 0.0553, 0, 0.1851], ["Fe", "1a", 0.2996, 0, 0.9333], ["Fe", "1a", 0.8038, 0, 0.4285], ["Fe", "1b", 0.3004, 0.5, 0.4273], ["Ru", "1a", 0.5498, 0, 0.6788], ["Ru", "1b", 0.0513, 0.5, 0.6804], ["Ru", "1b", 0.5538, 0.5, 0.1831], ["Ru", "1b", 0.803, 0.5, 0.9343], ["As", "1a", 0.1171, 0, 0.3686], ["As", "1a", 0.3577, 0, 0.1188], ["As", "1a", 0.6053, 0, 0.8716], ["As", "1a", 0.8616, 0, 0.6097], ["As", "1b", 0.121, 0.5, 0.8725], ["As", "1b", 0.3598, 0.5, 0.6093], ["As", "1b", 0.6165, 0.5, 0.3722], ["As", "1b", 0.8753, 0.5, 0.1241]], "relaxed_in": "r²SCAN", "starting_structure": "a calculated one from the Open Quantum Materials Database"}, "ground_state": {"method": "r²SCAN", "program": "dft", "energy_above_hull_meV_per_atom": 59, "band_gap_eV": 0.55, "magnetic_order": "none"}, "notes_on_the_results": {"notes": ["With 2% less and more volume (steps of 0.02 in ln V), and the shape and atoms relaxed, the pressure changes by +4.15 and −3.79 GPa, which is a bulk modulus of 199 GPa. Each 1% of volume changes a by 0.33%, b by 0.34% and c by 0.33%, and the angles too.", "The r²SCAN gap changes by −19 meV when squeezed and by +18 meV when stretched, so dE/d ln V is 0.92 eV and dE/dP is −4.6 meV per GPa.", "The gap stays direct, so the least direct gap has nearly the same slope.", "A slope of under 1 eV in the volume is within the method's error, so even its sign is unsure.", "The remaining notes are on the crystal's structure and ground state.", "At its size, the gap in r²SCAN is typically 20 to 40% too narrow, by our tests, and can be under half the real one."]}, "run_times": {"this_property": ["r²SCAN relaxation in a fixed cell, 7 runs (24 atoms, 120 k-points): from 40 s (3 steps) to 2.8 min (4 steps) on 16 vCPUs, summing to 8.0 min.", "r²SCAN single point with band energies, 3 runs (24 atoms, 70 k-points, bands at 45 k-points): 18 to 76 s each on 16 vCPUs, summing to 2.5 min.", "Together these used 2.8 vCPU-hours."]}}